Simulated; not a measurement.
{"series": "XPS lines: Interstitial N, in a stack of orthorhombic Hf₀.₅Zr₀.₅O₂ between TiN(111) electrodes with 5.6 more O per nm², by its depth", "what_changes": "its depth. The atom with the hole differs too, as each member says", "about": "These values are gathered from the members' own records, and the series may have further members that aren't given here. A pair of members is compared in the methods that have both. The methods disagree on it if two put it in opposite orders, each by more than any stated margin, and it's otherwise too close to tell if one is within that margin. Signs are counted likewise. A percentage is null where the mean size is within the margin. Agreement between methods doesn't show that they're right.", "quantities": [{"quantity": "the added atom's N 1s binding energy from the Fermi level, in eV", "methods_and_checks": ["XPS binding energies by ΔSCF in VASP 6.6.1, with plane waves to 420 eV and PAW potentials, in the meta-GGA r²SCAN, the meta-GGA LAK and the GGA PBEsol, each self-consistent. A binding energy is the total energy with one core electron taken from one atom, less the ground state's, with the atoms held. The valence electrons relax about the hole. The hole is spherical and has no spin, and the other core electrons are frozen, so there are no multiplets, spin–orbit splittings, satellites or widths. The structures were relaxed beforehand in our DFT code's r²SCAN. The runs have the one k-point (¼, ¼, 0), 0.2 eV of Gaussian smearing and no spin. The electron goes to the Fermi level, so the cell stays neutral. The hole's periodic images are removed by this study's own model of a Gaussian charge between grounded plates, with the oxide's calculated optical permittivity. The metal's electrons screen the hole, partly on its own atom, whose gain is counted in the bands within about 1 eV of the Fermi level. Holes are made only in the metal and within about 5.5 Å of it, since in so small a cell a further one and its images can pull the oxide's conduction band down to the Fermi level. The defect has the lowest form that a search found near its site, from starts that were built by rule or proposed by learned potentials. It's named as it was built, and its bonds show what it became. Only a few of the added and near atoms have a hole. Most near ones were picked for a bond to an added atom or for the largest change of their potential in our DFT code, so they aren't typical. The Fermi level sets its charge. Its own images are removed by that model too, with the static permittivity and a charge that is fitted to the far atoms' levels. Each binding energy is calculated as a difference from the same line in a gas, and put on an absolute scale by the measured N 1s at 405.56 eV in NH₃ (as given in Huang, J. Chem. Theory Comput., 20, 7990, 2024). A shift uses no measured value. Against measurements, this study's HSE06 values (r²SCAN's at metals) were off on average by 0.32 eV (28.4%) in 55 shifts of atoms at interfaces or defects (with the right sign in 50 of the 51 of 0.3 eV or more), 0.33 eV (12.1%) in 16 shifts between layers (with the right sign in 16 of the 16 of 0.3 eV or more) and 0.42 eV (42% of a typical shift of 1 eV) in 38 lines counted from another element's or from a metal's Fermi level. Our marks are 25% with nine right signs in ten for each of the first two groups, and 0.5 eV for the third. By those, the first misses. Without GeO₂'s values, whose miss led us to change Ge's PAW file, the first group was 0.29 eV (26.6%) off, and the first misses. 49 more measured values have no calculated one. A measured peak's assignment to a bonding is itself often inferred, and some were measured on another shell, as Ga's and Ge's 3d. As a test of the frozen core, HSE06's shifts between gas molecules were set against all-electron ΔSCF in PySCF: N 1s was, on average over 5 shifts, 0.07 eV (2%) off. Each value is one atom's, in one small model, and atoms of one bonding differ by a few tenths of an eV in a glass. The core is frozen but for the hole."], "members": [{"member": "interstitial N, 1.5 Å outside the electrode's outer plane at interface 1: N375, added, with bonds to three Ti and two Hf", "note": "With the defect, the added N375 has taken the site of O146, which has moved by 3.5 Å; 10 bonds beyond the defect's own atoms have formed or broken, so the changes include a rearrangement of the stack.", "r²SCAN": 397.24, "LAK": 397.18, "PBEsol": 397.42}, {"member": "interstitial N, 1.4 Å outside the electrode's outer plane at interface 2: N375, added, with bonds to three Ti and two Zr", "note": "With the defect, O345 lies 2.3 Å from its own site in the clean stack; the added N375 has taken the site of O345; 8 bonds beyond the defect's own atoms have formed or broken, so the changes include a rearrangement of the stack.", "r²SCAN": 396.53, "LAK": 396.43, "PBEsol": 396.76}], "agreement": {"margin": 0.1, "all methods": {"on_each_member's_sign": {"agree": 2, "disagree": 0}, "on_each_pair's_order": {"agree": 1, "disagree": 0}}, "LAK against r²SCAN": {"on_each_member's_sign": {"agree": 2, "disagree": 0}, "on_each_pair's_order": {"agree": 1, "disagree": 0}, "mean_difference": -0.08, "mean_absolute_difference_as_percent_of_the_mean_size": 0.0, "mean_absolute_difference_in_changes_between_members_as_percent_of_their_mean_size": 5.6}, "PBEsol against r²SCAN": {"on_each_member's_sign": {"agree": 2, "disagree": 0}, "on_each_pair's_order": {"agree": 1, "disagree": 0}, "mean_difference": 0.205, "mean_absolute_difference_as_percent_of_the_mean_size": 0.1, "mean_absolute_difference_in_changes_between_members_as_percent_of_their_mean_size": 7.0}}}, {"quantity": "the change that the defect makes in an atom's Ti 2p binding energy, in eV", "methods_and_checks": ["XPS binding energies by ΔSCF in VASP 6.6.1, with plane waves to 420 eV and PAW potentials, in the meta-GGA r²SCAN, the meta-GGA LAK and the GGA PBEsol, each self-consistent. A binding energy is the total energy with one core electron taken from one atom, less the ground state's, with the atoms held. The valence electrons relax about the hole. The hole is spherical and has no spin, and the other core electrons are frozen, so there are no multiplets, spin–orbit splittings, satellites or widths. The structures were relaxed beforehand in our DFT code's r²SCAN. The runs have the one k-point (¼, ¼, 0), 0.2 eV of Gaussian smearing and no spin. The electron goes to the Fermi level, so the cell stays neutral. The hole's periodic images are removed by this study's own model of a Gaussian charge between grounded plates, with the oxide's calculated optical permittivity. The metal's electrons screen the hole, partly on its own atom, whose gain is counted in the bands within about 1 eV of the Fermi level. Holes are made only in the metal and within about 5.5 Å of it, since in so small a cell a further one and its images can pull the oxide's conduction band down to the Fermi level. The defect has the lowest form that a search found near its site, from starts that were built by rule or proposed by learned potentials. It's named as it was built, and its bonds show what it became. Only a few of the added and near atoms have a hole. Most near ones were picked for a bond to an added atom or for the largest change of their potential in our DFT code, so they aren't typical. The Fermi level sets its charge. Its own images are removed by that model too, with the static permittivity and a charge that is fitted to the far atoms' levels. Each binding energy is calculated as a difference from the same line in a gas, and put on an absolute scale by the measured Ti 2p₃/₂ at 465.4 eV in TiCl₄ (as given in Kahk, Faraday Discuss., 236, 364, 2022). A shift uses no measured value. Against measurements, this study's HSE06 values (r²SCAN's at metals) were off on average by 0.32 eV (28.4%) in 55 shifts of atoms at interfaces or defects (with the right sign in 50 of the 51 of 0.3 eV or more), 0.33 eV (12.1%) in 16 shifts between layers (with the right sign in 16 of the 16 of 0.3 eV or more) and 0.42 eV (42% of a typical shift of 1 eV) in 38 lines counted from another element's or from a metal's Fermi level. Our marks are 25% with nine right signs in ten for each of the first two groups, and 0.5 eV for the third. By those, the first misses. Without GeO₂'s values, whose miss led us to change Ge's PAW file, the first group was 0.29 eV (26.6%) off, and the first misses. 49 more measured values have no calculated one. A measured peak's assignment to a bonding is itself often inferred, and some were measured on another shell, as Ga's and Ge's 3d. As a test of the frozen core, HSE06's shifts between gas molecules were set against all-electron ΔSCF in PySCF: Ti 2p was, in one shift, 0.29 eV (7%) too large. Each value is one atom's, in one small model, and atoms of one bonding differ by a few tenths of an eV in a glass. The core is frozen but for the hole."], "members": [{"member": "interstitial N, 1.5 Å outside the electrode's outer plane at interface 1: Ti127, bonded to the added N, with bonds to four N and two O", "note": "With the defect, the added N375 has taken the site of O146, which has moved by 3.5 Å; 10 bonds beyond the defect's own atoms have formed or broken, so the changes include a rearrangement of the stack.", "r²SCAN": 0.0, "LAK": 0.01, "PBEsol": -0.02}, {"member": "interstitial N, 1.4 Å outside the electrode's outer plane at interface 2: Ti19, bonded to the added N, with bonds to four N and one O", "note": "With the defect, O345 lies 2.3 Å from its own site in the clean stack; the added N375 has taken the site of O345; 8 bonds beyond the defect's own atoms have formed or broken, so the changes include a rearrangement of the stack.", "r²SCAN": -0.14, "LAK": -0.12, "PBEsol": -0.18}], "agreement": {"margin": 0.1, "all methods": {"on_each_member's_sign": {"agree": 1, "disagree": 0, "too_close_to_tell": 1}, "on_each_pair's_order": {"agree": 1, "disagree": 0}}, "LAK against r²SCAN": {"on_each_member's_sign": {"agree": 1, "disagree": 0, "too_close_to_tell": 1}, "on_each_pair's_order": {"agree": 1, "disagree": 0}, "mean_difference": 0.015, "mean_absolute_difference_as_percent_of_the_mean_size": null, "mean_absolute_difference_in_changes_between_members_as_percent_of_their_mean_size": 7.1}, "PBEsol against r²SCAN": {"on_each_member's_sign": {"agree": 1, "disagree": 0, "too_close_to_tell": 1}, "on_each_pair's_order": {"agree": 1, "disagree": 0}, "mean_difference": -0.03, "mean_absolute_difference_as_percent_of_the_mean_size": null, "mean_absolute_difference_in_changes_between_members_as_percent_of_their_mean_size": 14.3}}}]}